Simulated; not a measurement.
{"formula": "Tl2Y2PaS6", "space_group": "C2/m", "property": "relaxed structure and formation energy", "method": {"name": "r²SCAN+rVV10", "program": "dft", "known_error": "On compounds of Pa to Cm in our tests, with or without rVV10, it missed over 50 measured formation enthalpies by 0.07 to 0.08 eV per atom and 147 volumes by 2.2% on average. Its competing phases and elements may have used any of our builds. Put on one zero, their energies agreed within 0.13 meV per atom in nine of ten, but about one magnetic run in fifty ended in another state."}, "notes": ["A learned potential took the relaxation's first steps, and DFT finished it. No distortion of lower symmetry was looked for, except any that an order of spins or orbitals brings, so the crystal may be unstable against one.", "The values with spin–orbit coupling rest on a further run, with no atom moved and the spins started along c. All the others leave it out. With Pa to Cm we haven't tested the coupling's effect on the formation energy against measurement, and it can differ much between functionals and between programs.", "The hull is built from a list of measured and predicted phases of these elements, in the same method. Most of those were relaxed by a learned potential and then loosely by DFT, which in a few left the potential's cell as it was.", "In our tests the cohesive energies of 22 transition metals missed by 0.4 eV per atom on average, and a compound carries its elements' errors in proportion.", "In our tests the cohesive energies of Th to Cm missed by up to 1 eV per atom.", "Without spin–orbit coupling, which lowers free atoms of Tl, Pb, Bi and Po, the cohesive energy is too high.", "A label such as S1 counts that element's sites, in the structure's order.", "Our list of phases has no other structure of this formula, so none was compared.", "Few compounds of Pa have been made, so a missing competing phase is likelier than usual.", "A partly filled 5f shell has several states in r²SCAN, and a calculation can end in one that is up to 0.1 eV per atom above the lowest, with another gap and another ranking of the magnetic orders.", "The moments on protactinium are the spins alone, without the orbital moment, which opposes the spin and is usually as large or larger. The real moments on protactinium, and their order, may be quite different, or they may vanish.", "Protactinium has no stable isotope, so this crystal is radioactive.", "With spin–orbit coupling a gap in r²SCAN+rVV10 is usually too narrow, so it needn't be nearer the real one than the gap without.", "r²SCAN+rVV10 can choose the wrong magnetic order, or give one to a crystal that really has none."], "caution": "Some of these results are doubtful; see the notes after them.", "structure": {"cell": {"a": 6.936, "b": 12.026, "c": 7.816, "beta": 107.35}, "sites": [["Tl", "4g", 0, 0.1677, 0], ["Y", "4h", 0, 0.3336, 0.5], ["Pa", "2c", 0, 0, 0.5], ["S", "4i", 0.2639, 0, 0.3014], ["S", "8j", 0.2309, 0.1666, 0.6975]], "relaxed_in": "r²SCAN+rVV10", "before_relaxation": {"source": "a calculated one from the Alexandria database", "space_group": "C2/m", "cell": {"a": 6.966, "b": 12.061, "c": 7.951, "beta": 107.19}, "sites": [["Tl", "4g", 0, 0.1681, 0], ["Y", "4h", 0, 0.3337, 0.5], ["Pa", "2c", 0, 0, 0.5], ["S", "4i", 0.2611, 0, 0.3048], ["S", "8j", 0.2282, 0.1651, 0.694]]}}, "values": {"formation_energy_eV_per_atom": -1.752, "energy_above_hull_meV_per_atom": 38, "cohesive_energy_eV_per_atom": 5.27, "band_gap_eV": 0.65, "gap_is_direct": false, "least_direct_gap_eV": 0.7, "density_g_per_cm3": 5.39, "volume_Å3_per_atom": 28.29, "magnetic_order": "ferromagnetic", "kind_of_order_is_decided_in_this_method": false, "net_moment_μB_per_formula_unit": 1.0, "formation_energy_with_spin_orbit_eV_per_atom": -1.722, "band_gap_with_spin_orbit_eV": 0.49, "dimensions_of_bonding": 3, "is_polar": false, "nearest_neighbours_Å": {"Pa–S": 2.73, "Y–S": 2.74, "Tl–S": 3.22}, "neighbours": {"Tl": "6 S (2 at 3.22 and 4 at 3.23 Å) [TlS₆ octahedron, angles 76 to 104°]", "Y": "6 S (2 at 2.74 and 4 at 2.75 Å) [YS₆ octahedron, angles 86 to 94°]", "Pa": "6 S (2 at 2.73 and 4 at 2.74 Å) [PaS₆ octahedron, angles 86 to 94°]", "S1": "1 Pa at 2.73 Å, 2 Y at 2.75 Å and 2 Tl at 3.22 Å", "S2": "1 Pa at 2.74 Å, 2 Y at 2.74 and 2.75 Å and 2 Tl at 3.23 Å"}, "shortest_distances_of_other_pairs_Å": {"Tl–Tl": 3.99}, "lowest_mixture_of_other_formulas": [{"formula": "TlYS2", "space_group": "R-3m", "share_of_atoms": 0.727, "formation_energy_eV_per_atom": -1.736, "structure_is_from": "the Materials Project"}, {"formula": "PaS2", "space_group": "P-62m", "share_of_atoms": 0.273, "formation_energy_eV_per_atom": -1.935, "structure_is_by_analogy": true}], "energy_above_that_mixture_meV_per_atom": 38}, "notes_on_the_results": {"notes": ["Through its 6 S, Tl shares edges with 3 Tl, 4 Y and 2 Pa, and corners with 4 Y and 2 Pa. Through its 6 S, Y shares edges with 4 Tl, 3 Y and 3 Pa, and corners with 4 Tl. Through its 6 S, Pa shares edges with 4 Tl and 6 Y, and corners with 4 Tl.", "The formation energy is relative to hcp Tl, hcp Y (ferromagnetic in r²SCAN+rVV10, unlike the real metal; the moments lower that metal by about 40 meV per Y atom), tetragonal Pa and orthorhombic S₈.", "The magnetic order is undecided, since the lowest states are too close to rank with confidence.", "The band gap is indirect, from Γ to a point near k = (0.15, 1, −0.29). Both edges of the gap belong to the majority spin. The least direct gap within one spin lies at a point near k = (0.14, 1, −0.25). r²SCAN puts the filled 5f levels of protactinium too high and the empty ones too low, so the real gap may be much wider than r²SCAN's. Here k is in the reciprocal axes of the conventional cell.", "Spin–orbit coupling changes the gap by at most a third, and on average narrows the direct gaps by under a third of the least one, so the bands are taken not to be inverted by it."]}, "run_times": {"relaxation_and_ground_state": ["The learned potential PET-MAD, first guess at the structure, which DFT may not use (11 atoms): 12 s on 4 vCPUs (AMD EPYC).", "r²SCAN+rVV10 single point, 2 runs (11 atoms): 14 s (80 k-points, light settings) and 19 s (30 k-points, spin-polarised) on 4 vCPUs (Intel Xeon).", "r²SCAN+rVV10 single point, 12 runs (spin-polarised): from 7 s (11 atoms, 80 k-points, light settings) to 39 s (44 atoms, 24 k-points, light settings) on 16 vCPUs, summing to 3.1 min.", "r²SCAN+rVV10 relaxation, 4 runs (spin-polarised): from 18 s (11 atoms, 135 k-points, 2 steps) to 35 s (11 atoms, 160 k-points, 2 steps) on 16 vCPUs (Intel Xeon), summing to 1.7 min.", "r²SCAN+rVV10 single point with band energies, 4 runs (11 atoms, spin-polarised): from 13 s (160 k-points, bands at 30 k-points) to 30 s (160 k-points, bands at 130 k-points) on 16 vCPUs, summing to 72 s.", "r²SCAN+rVV10+SOC single point with band energies, 2 runs (11 atoms, 36 k-points): 23 s (with a search for the band edges over many further k-points) and 24 s (bands at 18 k-points) on 16 vCPUs (Intel Xeon).", "Together these used 1.9 vCPU-hours."]}}